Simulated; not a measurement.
{"formula": "HoPdBi", "space_group": "F-43m", "property": "point defect", "of": {"defect": "Pd vacancy"}, "method": {"name": "HSE06 supercell at one k-point, with the atoms held where r²SCAN left them after a search in PBEsol, and corrected for its size", "program": "VASP 6.6.1, with our DFT code for the band gap and the permittivities, and pydefect 0.10.1 for the correction", "known_error": "This sort of defect wasn't checked systematically, but donors' levels deeper than 0.1 eV were 0.3 eV from measured ones on average, and anion vacancies' 0.5 eV; those tests had no host whose gap r²SCAN closes."}, "notes": ["The remaining notes are on the crystal's structure and ground state.", "Ho is calculated as trivalent, with its 4f electrons held in the core, so their moment and levels are left out. Its PAW file is pslibrary's, regenerated with an added f projector that was set by agreement with VASP.", "The ground state's values with spin–orbit coupling are our DFT code's without it, plus the changes that VASP finds in r²SCAN, since our DFT code can't add it with our PAW files that hold 4f electrons in the core."], "caution": "Some of these results are doubtful; see the notes after them.", "structure": {"cell": {"a": 6.65}, "sites": [["Ho", "4a", 0, 0, 0], ["Pd", "4c", 0.25, 0.25, 0.25], ["Bi", "4b", 0.5, 0.5, 0.5]], "relaxed_in": "r²SCAN", "starting_structure": "a calculated one from the Materials Project"}, "values": {"host_band_gap_eV": 0.14, "stable_charges": [0], "transition_levels": []}, "ground_state": {"method": "r²SCAN", "program": "our DFT code", "energy_above_hull_meV_per_atom": 0, "magnetic_order_without_4f_moments": "none"}, "notes_on_the_results": {"notes": ["Charges from +2 to −2 were calculated, in a supercell of 48 atoms whose images lie 11.5 Å apart. There, at one mean-value k-point, away from Γ, VASP relaxed ten defect structures with PBEsol, and then, with r²SCAN, the best at each charge that the defect held. A relaxation stops, often at its first step in the second functional, once it is predicted to gain under 4 meV more in the first or 8 meV in the second, and that gain is counted. One that runs out of steps may have up to 50 meV left. The size correction (after Kumagai and Oba) uses a static permittivity of 20, from our DFT code's perturbation theory with r²SCAN. That functional gives this crystal next to no gap, so the permittivity is a rough one, from a coarse k-mesh that avoids the points of high symmetry.", "VASP then ran HSE06 on one of the defect's structures and on the perfect cell, with the atoms held. Those are the states that were stable in r²SCAN or might become so, and the hybrid hasn't tested any other charge. The valence-band top is the perfect cell's highest level, moved by r²SCAN's step from its k-point to the true top, and the gap of 0.1 eV is HSE06's by our DFT code. Spin–orbit coupling is left out, and may narrow that gap by up to about 1 eV. The 4f electrons of Ho are held in the core, so any band edge, level or trapping that they would bring is left out.", "The defect is neutral at every Fermi level, with no level found in the gap. No positive state was found to be stable in the gap. No negative state was found to be stable in the gap.", "Counting from the valence-band top, the study from r²SCAN's energies, in the same gap, has no level in the gap.", "At a charge of 0, its 4 nearest Ho (at first 2.88 Å away) move about 0.1 Å inwards, and its 4 nearest Bi (at first 2.88 Å away) move about 0.05 Å inwards.", "In r²SCAN the crystal's bands meet or nearly do, so its step to the valence-band top is rough.", "The remaining notes are on the crystal's structure and ground state.", "The ground state's bands, in r²SCAN, touch or overlap only slightly, and that functional can close a real gap."]}, "run_times": {"this_property": ["Our DFT code, r²SCAN single point, 2 runs (3 atoms): 5 s (5×5×5 k-mesh) and 10 s (14×14×14 k-mesh) on 4 vCPUs (AMD EPYC).", "Our DFT code, HSE06 single point (3 atoms, 6×6×6 k-mesh): 10 s on 16 vCPUs (AMD EPYC).", "Our DFT code, HSE06 single point with band energies, 3 runs (3 atoms, 6×6×6 k-mesh, bands at 2 k-points): 25 to 27 s each on 16 vCPUs (AMD EPYC), summing to 77 s.", "Our DFT code, r²SCAN single point with band energies (3 atoms, 6×6×6 k-mesh, bands at 4 k-points): 7 s on 4 vCPUs (AMD EPYC).", "Our DFT code, r²SCAN DFPT permittivity and Born charges with their ground state (3 atoms, 5×5×5 k-mesh): 34 s on 4 vCPUs (AMD EPYC).", "Our DFT code, r²SCAN DFPT Γ-point phonons with their ground state (3 atoms, 5×5×5 k-mesh): 57 s on 4 vCPUs (AMD EPYC).", "pydefect, finite-size charge corrections, 8 runs: 2 s each on 4 vCPUs (AMD EPYC), summing to 16 s.", "Its runs, timed or not, include those on the perfect crystal, and the semilocal search for the defect's structures."]}}